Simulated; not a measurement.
{"formula": "Ag2FeF5", "space_group": "Immm", "property": "relaxed structure and formation energy", "method": {"name": "r²SCAN+U (U = 2.5 eV on Fe)", "program": "dft", "known_error": "On oxides and halides with a U in our tests, it missed measured formation enthalpies by 0.03 eV per atom and volumes by 1% on average. Its competing phases and elements may have used any of our builds. Put on one zero, their energies agreed within 0.13 meV per atom in nine of ten, but about one magnetic run in fifty ended in another state."}, "notes": ["A learned potential took the relaxation's first steps, and DFT finished it. No distortion of lower symmetry was looked for, except any that an order of spins or orbitals brings, so the crystal may be unstable against one.", "The hull is built from a list of measured and predicted phases of these elements, in the same method. Most of those were relaxed by a learned potential and then loosely by DFT, which in a few left the potential's cell as it was.", "The energies of the metals with a U, and of O₂, F₂ and Cl₂, each have a shift that is fitted to measured formation enthalpies.", "In our tests on fluorides of Cr and Co, the method favoured the metal's higher valence by about 0.2 eV per metal atom, which bears on the energy above the hull.", "A label such as F1 counts that element's sites, in the structure's order.", "The formation energy is relative to fcc Ag, Fe's fitted energy and F₂'s fitted energy.", "Our list of phases has no other structure of this formula, so none was compared.", "Its gap is called direct or indirect in the zone of the magnetic cell, which is twice as large as the crystal's primitive cell and folds its bands.", "In our tests on five chlorides and bromides, the gap in r²SCAN with a U was up to 1.5 eV too narrow. We have tested no fluoride, whose gap may be several eV too narrow.", "r²SCAN+U can choose the wrong magnetic order, or give one to a crystal that really has none."], "values": {"formation_energy_eV_per_atom": -1.932, "energy_above_hull_meV_per_atom": 0, "band_gap_eV": 1.92, "gap_is_direct": false, "least_direct_gap_eV": 1.99, "density_g_per_cm3": 5.53, "volume_Å3_per_atom": 13.75, "magnetic_order": "antiferromagnetic", "kind_of_order_is_decided_in_this_method": true, "net_moment_μB_per_formula_unit": 0.0, "dimensions_of_bonding": 3, "is_polar": false, "nearest_neighbours_Å": {"Fe–F": 1.93, "Ag–F": 2.43}, "neighbours": {"Ag": "6 F (4 at 2.43 and 2 at 2.57 Å) and 1 Ag at 2.96 Å", "Fe": "6 F (4 at 1.93 and 2 at 1.95 Å) [FeF₆ octahedron]", "F1": "2 Fe at 1.95 Å (180° apart)", "F2": "1 Fe at 1.93 Å and 3 Ag (2 at 2.43 and 1 at 2.57 Å)"}, "shortest_distances_of_other_pairs_Å": {"Ag–Fe": 3.55, "Fe–Fe": 3.91}, "lowest_mixture_of_other_formulas": [{"formula": "Ag3FeF6", "space_group": "P2_1/c", "share_of_atoms": 0.833, "formation_energy_eV_per_atom": -1.778, "structure_is_from": "Alexandria"}, {"formula": "FeF3", "space_group": "R-3c", "share_of_atoms": 0.167, "formation_energy_eV_per_atom": -2.638, "structure_is_from": "the Materials Project"}], "energy_above_that_mixture_meV_per_atom": -10}, "structure": {"cell": {"a": 3.91, "b": 5.593, "c": 10.06}, "sites": [["Ag", "4i", 0, 0, 0.3527], ["Fe", "2a", 0, 0, 0], ["F", "2b", 0, 0.5, 0.5], ["F", "8l", 0, 0.2433, 0.1355]], "relaxed_in": "r²SCAN+U (U = 2.5 eV on Fe)", "before_relaxation": {"source": "a calculated one from the Alexandria database", "space_group": "C2/c", "cell": {"a": 11.141, "b": 5.713, "c": 7.898, "beta": 110.8}, "sites": [["Ag", "8f", 0.1495, 0.4956, 0.3247], ["Fe", "4a", 0, 0, 0], ["F", "4e", 0, 0.0143, 0.25], ["F", "8f", 0.1303, 0.2452, 0.0605], ["F", "8f", 0.1352, 0.2365, 0.5725]]}}, "notes_on_the_results": {"notes": ["The crystal's relaxation began in space group C2/c with 16 atoms in the primitive cell, and ended within 0.03 Å of the higher symmetry of space group Immm.", "Through its 6 F, Ag shares edges with 6 Ag and 1 Fe, and corners with 4 Fe. Through its 6 F, Fe shares edges with 2 Ag, and corners with 8 Ag and 2 Fe (Fe–F–Fe 180°).", "The relaxed crystal is itself among the listed phases, one built by analogy with a form of Ag₂AlF₅.", "Occupations of the d shells' natural orbitals, out of 1 for each spin, with U = 2.5 eV on Fe: Fe, majority 0.99 × 5 and minority 0.22, 0.19, 0.09, 0.08 × 2."]}, "run_times": {"relaxation_and_ground_state": ["The learned potential PET-OMat, first guess at the structure, which DFT may not use (16 atoms): 10 s on 4 vCPUs (AMD EPYC).", "r²SCAN+U single point, 6 runs (16 atoms, 48 k-points): from 14 s (spin-polarised, light settings) to 25 s (spin-polarised) on 4 vCPUs (AMD EPYC), summing to 1.7 min.", "r²SCAN+U single point, 9 runs (spin-polarised): from 10 s to 22 s (both of those: 32 atoms, 24 k-points, light settings) on 16 vCPUs, summing to 2.3 min.", "r²SCAN+U relaxation, 4 runs (spin-polarised): from 21 s (16 atoms, 48 k-points, 10 steps) to 35 s (32 atoms, 90 k-points, 2 steps) on 16 vCPUs (AMD EPYC), summing to 1.8 min.", "r²SCAN+U single point with band energies, 3 runs (16 atoms, 180 k-points, spin-polarised): from 16 s (bands at 15 k-points) to 42 s (bands at 189 k-points) on 16 vCPUs (AMD EPYC), summing to 85 s.", "Together these used 96 vCPU-minutes."]}}